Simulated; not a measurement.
{"formula": "La5NbN6", "space_group": "C2/m", "property": "plasma frequency and Fermi velocity", "method": {"name": "r²SCAN", "program": "The DFT code and BoltzTraP2 26.3.1", "known_error": "In our tests on 28 metals, its plasma frequencies missed the measured ones by 13% in the median and were mostly too high, most of all in the magnets Fe and FeSn, at 1.7 and 2.6 times the measured."}, "notes": ["BoltzTraP2 interpolated the bands from 286 irreducible k-points. The sums over the Fermi surface are at 300 K, without spin–orbit coupling. The plasma frequency is Drude's, unscreened. All electrons are taken to have one mean free path λ, which isn't calculated. Correlations that make electrons heavier are left out."], "structure": {"cell": {"a": 6.252, "b": 10.851, "c": 6.2, "beta": 109.25}, "sites": [["La", "2a", 0, 0, 0], ["La", "4g", 0, 0.3373, 0], ["La", "4h", 0, 0.1675, 0.5], ["Nb", "2d", 0, 0.5, 0.5], ["N", "4i", 0.2841, 0, 0.7303], ["N", "8j", 0.2169, 0.357, 0.7184]], "relaxed_in": "r²SCAN", "starting_structure": "a calculated one from the Alexandria database"}, "values": {"plasma_frequency_eV": 3.56, "rms_fermi_velocity_1e5_m_per_s": 5.76, "resistivity_times_mean_free_path_1e-16_ohm_m2": 23.0, "lowest_plasma_frequency_eV": 3.37, "highest_plasma_frequency_eV": 3.8, "resistivity_times_mean_free_path_along_best_axis_1e-16_ohm_m2": 21.1, "resistivity_times_mean_free_path_along_worst_axis_1e-16_ohm_m2": 24.3}, "ground_state": {"method": "r²SCAN", "program": "dft", "energy_above_hull_meV_per_atom": 53, "magnetic_order": "none"}, "notes_on_the_results": {"notes": ["The plasma frequency is 3.80 eV at 5° from [101], 3.50 at 4° from [10−1] and 3.37 along b, with a root mean square of 3.56. On their own k-mesh, these sums have 0.24 states per eV and atom at the Fermi level.", "The resistivity times λ is 21.1 × 10⁻¹⁶ Ω m² along [101], 24.0 along b and 24.3 along [10−1], with a harmonic mean of 23.0."]}, "run_times": {"this_property": ["r²SCAN single point with band energies, 3 runs (12 atoms, 240 k-points): from 16 s (bands at 125 k-points) to 23 s (bands at 320 k-points) on 16 vCPUs (AMD EPYC), summing to 57 s.", "BoltzTraP2, band interpolation and Boltzmann transport, 2 runs (12 atoms, 5 bands): 4 s (125 irreducible k-points) and 5 s (286 irreducible k-points) on 4 vCPUs (AMD EPYC).", "Together these used 16 vCPU-minutes."]}}